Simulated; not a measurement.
{"film": "amorphous InGaZnO₄ of low density (5.53 g/cm³)", "defect": "none", "method": "Plane-wave PAW DFT in VASP 6.6.1, with the potentials In_d, Ga_d_GW, Zn, O and H, at 450 eV, in a periodic amorphous cell of about 72 metal atoms, made self-consistent at the one k-point (¼, ¼, ¼). Each run begins with a rough one in PBEsol, which in a charged cell gives a BRMIX warning, as it starts from neutral atoms. Every run is a single point at a structure that r²SCAN relaxed in our DFT code, in a cell that a learned potential had quenched. The O K edge is the absorption of X-rays by one O's 1s electron, in the dipole approximation, as the mean of three polarisations. The cell is made self-consistent, without spin, with a whole 1s electron or half of one taken from that O and from the cell, in the meta-GGA r²SCAN or LAK. With that density held, the empty levels are found at four special k-points. A line's energy is its level, plus the cost in total energy of the whole hole in the same functional, plus one constant for each method, which puts crystalline ZnO's highest peak at 537.6 eV, the median of seven published spectra, which span 1.1 eV. Lines are Gaussians, 1 eV wide at half height, and there are no vibrations or excitations of a second electron. Everything is for 528 to 548 eV. The edge is where the cross-section first reaches 0.25 Mb, the mean energy is weighted by it, and a peak is a maximum that stands out by 3% of the highest. An initial-state shift is the depth of r²SCAN's 1s level with no hole, less the mean in the perfect cell. The O were drawn at random. In, Ga and Zn count as bonded to O within 2.65, 2.35 and 2.5 Å, and to H within 2.45, 2.2 and 2.25, and H to O within 1.3.", "film's_making": "The film is modelled by 8 cubic, periodic and stoichiometric cells of 168 atoms, with no surface and no hydrogen of their own. A learned potential cooled each from a melt, at 10 K/ps from 1,900 to 700 K, in a swollen box that it then released, which left it less dense, with wider voids. r²SCAN relaxed the cells to zero pressure, though a cube keeps a shear stress of about 1 GPa, and aged them: it put a vacancy (neutral, and +2) or a proton at each O, or a hydride beside each metal atom, relaxed, undid that and relaxed again, and kept any form that was over 0.04 eV lower with no O–O or metal–metal bond. A wider search can still find lower ones. A sputtered or ALD film isn't made so, and its structure may differ.", "known_errors": "At three sites in r²SCAN with a whole hole, a 3×3×3 mesh in place of the four k-points changed the cross-section by 1% on average, and moved the edge and peaks by at most 0.1 eV, though a faint peak can come or go. No larger cell was tried, and no second code has repeated a spectrum.", "lab_check": "Six measured peaks of crystalline β-Ga₂O₃, In₂O₃ and Mg(OH)₂ were compared with our nearest ones. On the scale that we had fixed beforehand, from the highest peaks of ZnO and MgO, r²SCAN's with a whole hole were 1.0 eV off on average, or 30% of the peaks' spacing, which misses our bar of 15%. That matched different peaks of MgO, so after seeing the spectra we set the scale here on ZnO alone. On it the miss is 0.5 eV (15%) with a whole hole in either functional, which is no fresh test. Half a hole does as well on the oxides, but gives no separate first peak in the hydroxide. The heights weren't checked, and we found no measured spectrum of a film like these or of a defect.", "series": "O K edges: perfect cells of amorphous InGaZnO₄ of low density (5.53 g/cm³)", "cell": {"name": "cell 6", "atoms": "In24 Ga24 Zn24 O96", "side_Å": 13.27, "film's_density_g/cm³": 5.53}, "atoms": [{"O": "atom 82", "neighbours_(and_how_many_O_each_metal_has)": "Ga at 1.82 Å (4 O), Zn at 1.89 Å (4 O), Zn at 1.90 Å (5 O)", "initial-state_shift_in_r²SCAN_eV": -0.42, "cross-section_in_Mb_at_every_0.5_eV_from_528_eV": {"r²SCAN, whole hole": "0.00 0.00 0.00 0.00 0.00 0.00 0.02 0.07 0.15 0.25 0.36 0.50 0.71 0.98 1.10 1.09 1.01 0.97 1.01 1.04 0.94 0.74 0.60 0.53 0.49 0.43 0.38 0.34 0.33 0.37 0.41 0.43 0.41 0.37 0.36 0.35 0.35 0.37 0.39 0.38 0.38"}, "peaks_in_eV_(and_Mb)": {"r²SCAN, whole hole": "535.1 (1.11), 537.4 (1.05), 543.5 (0.43)", "r²SCAN, half a hole": "536.8 (1.16), 543.5 (0.50)", "LAK, whole hole": "535.2 (1.06), 537.2 (0.98), 543.6 (0.41)"}, "edge_eV": {"r²SCAN, whole hole": 532.49, "r²SCAN, half a hole": 532.72, "LAK, whole hole": 532.42}, "mean_energy_eV": {"r²SCAN, whole hole": 538.78, "r²SCAN, half a hole": 539.19, "LAK, whole hole": 538.71}}, {"O": "atom 132", "neighbours_(and_how_many_O_each_metal_has)": "Zn at 1.92 Å (4 O), Zn at 1.96 Å (4 O), Zn at 2.01 Å (4 O), Ga at 2.08 Å (5 O)", "initial-state_shift_in_r²SCAN_eV": 0.07, "cross-section_in_Mb_at_every_0.5_eV_from_528_eV": {"r²SCAN, whole hole": "0.00 0.00 0.00 0.00 0.00 0.00 0.02 0.07 0.18 0.35 0.58 0.85 1.14 1.22 1.05 0.91 0.69 0.51 0.54 0.65 0.71 0.72 0.78 0.72 0.62 0.61 0.57 0.50 0.45 0.46 0.52 0.53 0.46 0.44 0.45 0.43 0.41 0.37 0.33 0.32 0.34"}, "peaks_in_eV_(and_Mb)": {"r²SCAN, whole hole": "534.3 (1.23), 539.1 (0.78), 543.2 (0.54)", "r²SCAN, half a hole": "535.0 (1.23), 538.9 (0.90), 542.9 (0.62)", "LAK, whole hole": "534.1 (1.11), 537.6 (0.68), 539.1 (0.73), 543.1 (0.50)"}, "edge_eV": {"r²SCAN, whole hole": 532.22, "r²SCAN, half a hole": 532.22, "LAK, whole hole": 531.96}, "mean_energy_eV": {"r²SCAN, whole hole": 538.85, "r²SCAN, half a hole": 539.21, "LAK, whole hole": 538.76}}, {"O": "atom 137", "neighbours_(and_how_many_O_each_metal_has)": "Ga at 1.86 Å (4 O), Zn at 1.86 Å (4 O), Ga at 1.90 Å (4 O)", "initial-state_shift_in_r²SCAN_eV": -0.27, "cross-section_in_Mb_at_every_0.5_eV_from_528_eV": {"r²SCAN, whole hole": "0.00 0.00 0.00 0.00 0.00 0.01 0.02 0.07 0.16 0.29 0.45 0.65 0.84 0.88 0.79 0.75 0.81 0.96 1.20 1.24 0.95 0.72 0.67 0.66 0.61 0.58 0.49 0.40 0.35 0.33 0.34 0.37 0.37 0.36 0.35 0.33 0.33 0.34 0.38 0.39 0.35"}, "peaks_in_eV_(and_Mb)": {"r²SCAN, whole hole": "534.3 (0.89), 537.3 (1.27), 543.8 (0.37), 547.3 (0.39)", "r²SCAN, half a hole": "534.5 (0.79), 537.6 (1.36), 546.9 (0.46)", "LAK, whole hole": "534.2 (0.84), 537.3 (1.22), 543.6 (0.37)"}, "edge_eV": {"r²SCAN, whole hole": 532.36, "r²SCAN, half a hole": 532.47, "LAK, whole hole": 532.24}, "mean_energy_eV": {"r²SCAN, whole hole": 538.77, "r²SCAN, half a hole": 539.21, "LAK, whole hole": 538.7}}, {"O": "atom 125", "neighbours_(and_how_many_O_each_metal_has)": "Ga at 1.81 Å (4 O), Zn at 1.88 Å (4 O), Zn at 1.95 Å (4 O)", "initial-state_shift_in_r²SCAN_eV": -0.5, "cross-section_in_Mb_at_every_0.5_eV_from_528_eV": {"r²SCAN, whole hole": "0.00 0.00 0.00 0.00 0.00 0.01 0.04 0.09 0.18 0.32 0.49 0.60 0.73 0.89 1.00 1.12 1.14 1.04 0.91 0.79 0.72 0.66 0.62 0.59 0.56 0.52 0.48 0.48 0.49 0.46 0.41 0.36 0.34 0.35 0.33 0.32 0.31 0.30 0.28 0.27 0.28"}, "peaks_in_eV_(and_Mb)": {"r²SCAN, whole hole": "535.8 (1.15)", "r²SCAN, half a hole": "536.5 (1.22)", "LAK, whole hole": "535.7 (1.11)"}, "edge_eV": {"r²SCAN, whole hole": 532.28, "r²SCAN, half a hole": 532.31, "LAK, whole hole": 532.1}, "mean_energy_eV": {"r²SCAN, whole hole": 538.56, "r²SCAN, half a hole": 539.02, "LAK, whole hole": 538.45}}, {"O": "atom 92", "neighbours_(and_how_many_O_each_metal_has)": "In at 2.11 Å (6 O), In at 2.16 Å (6 O), In at 2.17 Å (6 O), In at 2.21 Å (6 O)", "initial-state_shift_in_r²SCAN_eV": 0.05, "cross-section_in_Mb_at_every_0.5_eV_from_528_eV": {"r²SCAN, whole hole": "0.00 0.00 0.00 0.00 0.00 0.00 0.02 0.07 0.22 0.51 0.84 1.03 1.00 0.90 0.88 0.88 0.79 0.63 0.57 0.61 0.76 0.87 0.84 0.76 0.63 0.53 0.45 0.38 0.33 0.26 0.22 0.23 0.25 0.26 0.27 0.27 0.29 0.31 0.35 0.40 0.42"}, "peaks_in_eV_(and_Mb)": {"r²SCAN, whole hole": "533.6 (1.05), 538.6 (0.88)", "r²SCAN, half a hole": "535.4 (1.03), 538.3 (1.01)", "LAK, whole hole": "533.8 (1.02), 538.5 (0.82)"}, "edge_eV": {"r²SCAN, whole hole": 532.08, "r²SCAN, half a hole": 531.97, "LAK, whole hole": 532.05}, "mean_energy_eV": {"r²SCAN, whole hole": 538.28, "r²SCAN, half a hole": 538.49, "LAK, whole hole": 538.28}}, {"O": "atom 157", "neighbours_(and_how_many_O_each_metal_has)": "Ga at 1.82 Å (4 O), Ga at 1.89 Å (5 O), Zn at 2.01 Å (5 O)", "initial-state_shift_in_r²SCAN_eV": -0.36, "cross-section_in_Mb_at_every_0.5_eV_from_528_eV": {"r²SCAN, whole hole": "0.00 0.00 0.00 0.00 0.00 0.01 0.03 0.09 0.17 0.27 0.39 0.52 0.72 1.00 1.20 1.22 1.06 0.95 0.91 0.83 0.74 0.65 0.60 0.55 0.50 0.51 0.51 0.47 0.42 0.40 0.39 0.39 0.39 0.37 0.38 0.40 0.40 0.37 0.32 0.30 0.32"}, "peaks_in_eV_(and_Mb)": {"r²SCAN, whole hole": "535.3 (1.24)", "r²SCAN, half a hole": "535.8 (1.20), 545.4 (0.50)", "LAK, whole hole": "535.2 (1.21)"}, "edge_eV": {"r²SCAN, whole hole": 532.4, "r²SCAN, half a hole": 532.75, "LAK, whole hole": 532.32}, "mean_energy_eV": {"r²SCAN, whole hole": 538.72, "r²SCAN, half a hole": 539.14, "LAK, whole hole": 538.64}}, {"O": "atom 162", "neighbours_(and_how_many_O_each_metal_has)": "Ga at 1.84 Å (4 O), Zn at 1.96 Å (4 O), In at 2.16 Å (5 O), Zn at 2.18 Å (5 O)", "initial-state_shift_in_r²SCAN_eV": 0.27, "cross-section_in_Mb_at_every_0.5_eV_from_528_eV": {"r²SCAN, whole hole": "0.00 0.00 0.00 0.00 0.00 0.00 0.02 0.06 0.14 0.26 0.45 0.68 0.87 1.02 1.16 1.21 1.20 1.16 0.99 0.72 0.57 0.52 0.51 0.49 0.45 0.44 0.46 0.43 0.38 0.40 0.43 0.43 0.41 0.37 0.34 0.32 0.32 0.34 0.35 0.40 0.47"}, "peaks_in_eV_(and_Mb)": {"r²SCAN, whole hole": "535.5 (1.21), 543.3 (0.43)", "r²SCAN, half a hole": "536.5 (1.47), 543.0 (0.56)", "LAK, whole hole": "535.0 (1.17), 543.1 (0.41)"}, "edge_eV": {"r²SCAN, whole hole": 532.48, "r²SCAN, half a hole": 532.44, "LAK, whole hole": 532.46}, "mean_energy_eV": {"r²SCAN, whole hole": 538.63, "r²SCAN, half a hole": 538.96, "LAK, whole hole": 538.61}}, {"O": "atom 129", "neighbours_(and_how_many_O_each_metal_has)": "Zn at 1.87 Å (4 O), In at 2.03 Å (4 O), In at 2.08 Å (5 O)", "initial-state_shift_in_r²SCAN_eV": 0.08, "cross-section_in_Mb_at_every_0.5_eV_from_528_eV": {"r²SCAN, whole hole": "0.00 0.00 0.00 0.00 0.00 0.03 0.12 0.26 0.48 0.69 0.86 0.92 0.84 0.74 0.75 0.75 0.68 0.65 0.70 0.78 0.76 0.59 0.46 0.44 0.41 0.41 0.45 0.43 0.36 0.34 0.36 0.39 0.40 0.37 0.34 0.34 0.37 0.42 0.44 0.45 0.47"}, "peaks_in_eV_(and_Mb)": {"r²SCAN, whole hole": "533.4 (0.92), 537.7 (0.79), 541.1 (0.46), 543.9 (0.40)", "r²SCAN, half a hole": "533.4 (0.96), 535.5 (0.87), 537.6 (1.05), 543.5 (0.48)", "LAK, whole hole": "533.3 (0.94), 535.1 (0.74), 537.4 (0.76), 540.9 (0.44), 543.7 (0.38)"}, "edge_eV": {"r²SCAN, whole hole": 531.47, "r²SCAN, half a hole": 531.44, "LAK, whole hole": 531.4}, "mean_energy_eV": {"r²SCAN, whole hole": 538.48, "r²SCAN, half a hole": 538.66, "LAK, whole hole": 538.4}}], "mean_spectrum_of_those_atoms": {"cross-section_in_Mb_at_every_0.5_eV_from_528_eV": {"r²SCAN, whole hole": "0.00 0.00 0.00 0.00 0.00 0.01 0.04 0.10 0.21 0.37 0.55 0.72 0.86 0.95 0.99 0.99 0.92 0.86 0.85 0.83 0.77 0.69 0.64 0.59 0.53 0.50 0.47 0.43 0.39 0.38 0.38 0.39 0.38 0.36 0.35 0.34 0.35 0.35 0.36 0.37 0.38", "r²SCAN, half a hole": "0.00 0.00 0.00 0.00 0.01 0.02 0.06 0.13 0.22 0.34 0.47 0.61 0.73 0.85 0.96 1.01 1.00 1.01 1.02 1.02 0.97 0.90 0.86 0.80 0.75 0.69 0.62 0.55 0.50 0.49 0.49 0.47 0.46 0.45 0.42 0.41 0.41 0.40 0.41 0.41 0.42", "LAK, whole hole": "0.00 0.00 0.00 0.00 0.00 0.01 0.05 0.12 0.24 0.40 0.59 0.74 0.87 0.93 0.96 0.95 0.88 0.83 0.82 0.79 0.70 0.63 0.60 0.57 0.51 0.49 0.46 0.42 0.38 0.37 0.37 0.38 0.37 0.35 0.35 0.34 0.34 0.34 0.35 0.36 0.37"}, "peaks_in_eV_(and_Mb)": {"r²SCAN, whole hole": "535.3 (1.00)", "r²SCAN, half a hole": "537.3 (1.02)", "LAK, whole hole": "535.2 (0.96)"}, "edge_eV": {"r²SCAN, whole hole": 532.15, "r²SCAN, half a hole": 532.14, "LAK, whole hole": 532.04}, "mean_energy_eV": {"r²SCAN, whole hole": 538.64, "r²SCAN, half a hole": 538.99, "LAK, whole hole": 538.57}}, "run_times": ["r²SCAN ground state, with core levels and field gradients, in VASP (168 atoms): 847 s on 16 vCPUs (Intel Xeon).", "r²SCAN single point with a core hole, and its absorption at that density, in VASP, 8 runs (168 atoms): 1,637 to 3,722 s each on 16 vCPUs (AMD EPYC, Intel Xeon).", "r²SCAN single point with half a core hole, and its absorption at that density, in VASP, 8 runs (168 atoms): 1,564 to 4,343 s each on 16 vCPUs (AMD EPYC, Intel Xeon).", "LAK single point with a core hole, and its absorption at that density, in VASP, 8 runs (168 atoms): 2,057 to 3,359 s each on 16 vCPUs (AMD EPYC, Intel Xeon).", "LAK ground state, with core levels and field gradients, in VASP (168 atoms): 924 s on 16 vCPUs (AMD EPYC)."]}